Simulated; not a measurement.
{"step": "H in the O vacancy → the vacancy + H on a nearby anion, in a cell of charge +1", "site": "a vacancy of O", "place": "1.0 Å into the amorphous HfO₂ from interface 2, the lower (001) face of Si under HfO₂", "stack": "HfO₂ on Si(001)", "series": ["the reactions of one O vacancy (at O120, a vacancy of O) in a stack of HfO₂ on Si(001), by the reagent"], "model": "The clean cell has 237 atoms and is 10.9 × 10.9 Å in the plane. It repeats 17 Å of Si and 14 Å of amorphous HfO₂, with no vacuum. The cell is a periodic stack of 17 Å of Si(001), at its own r²SCAN lattice in the plane, and 14 Å of amorphous HfO₂, of about 10.0 g/cm³. The channel's two faces have 24 Si–O and 4 Si–H bonds, and 2 Si–Si between their own atoms. The film has just enough oxygen to close every shell. The learned potentials NEP89 and PET-MAD melted the film and cooled it over about 160 ps, with restraints that kept the faces' chosen bonds, the layers and a small dipole, and kept it from crystallising. It was chosen from several such quenches for a clean gap and a weak field in the channel, in r²SCAN. r²SCAN made and undid 24 defects in it, to let it settle, and relaxed its atoms and its period. A real interface has many local structures, and this is only one model.", "method": "Plane-wave PAW DFT in our DFT code, with waves that fade out about a cutoff of 510 eV and end at 561, the one k-point (¼, ¼, ¼) and 0.01 eV of Gaussian smearing. A model of springs sketched routes for this step, with its possible partners and the sides from which they meet. A learned potential followed those, and proposed 4 routes. The meta-GGA r²SCAN took a single point at each one's top, and relaxed the ends of each, with all atoms free in a fixed lattice. It ran a climbing-image nudged elastic band of five inner images on 2 of them, and the one with about the lowest top is given, with a preference for the named bonds and for low ends. The screened hybrid HSE06 then relaxed that route's ends and band again. The values in the double range-separated hybrid HISS are single points on HSE06's structures. A charge's periodic images are removed by this study's own solution of Komsa and Pasquarello's model for layered dielectrics. A band edge is the bulk's in the same functional, lined up by the potential in its layer. Every functional's start, top and end were solved with a search for lower electronic states. This is one step at one site of one model, and another mechanism can be lower. The energies have no vibrations, tunnelling or temperature.", "known_errors": "Against 10 measured activation energies of H₂'s reaction with dangling bonds and of the H's loss, with zero-point terms, HSE06 was 0.35 eV off on average (16% of their size). That missed our marks, but beat predicting no change between like cases. The others' mean misses were: HISS 0.36 eV (17%), r²SCAN 0.39 eV (18%). At the Si and Ge of a channel, its barriers counted from H₂ in the gas were on average 0.33 eV too low (21%), and its energies to free an H atom 0.48 eV too high (18%). Some of the measured barriers count from H₂ dissolved in the oxide, which could move that first error by 0.1 eV (6%) either way. Those are all in Si, SiGe, SiC or SiO₂, and no other material's, passivant's or step's energy was checked. In 162 cases drawn at random, a wider search from another seed found a top over 0.1 eV lower in r²SCAN for 11, by up to 1.05 eV (65% of its barrier). In 124 cases, VASP's r²SCAN barrier on the same structures differed by 0.01 eV on average (0.9%).", "conventions": "The reaction energy is the end's less the start's. Each is this route's own local minimum, with the reactants or the products side by side, and their lowest form can lie well under it. Atoms keep their numbers in the clean stack, but for added ones and the site's own H, which follow those, and z runs across the layers. Each near atom is given in one periodic image, so a bond may cross the cell's edge. An IAO charge is an atom's charge in our DFT code's intrinsic atomic orbitals. This thin cell's gap is wider than the bulk's, so it can hold a carrier on atoms that it would leave in a thick layer.", "bonds_in_HSE06": {"broken": ["Si2–H238", "Hf143–H238"], "formed": ["Si2–Hf143", "O155–H238"]}, "barrier_eV": {"HSE06": 1.52, "HISS": 1.7, "r²SCAN": 1.49}, "reverse_barrier_eV": {"HSE06": 0.75, "HISS": 0.87, "r²SCAN": 0.64}, "reaction_energy_eV": {"HSE06": 0.76, "HISS": 0.83, "r²SCAN": 0.85}, "agreement_of_the_functionals": {"spread_of_the_barrier": "0.21 eV, or 14% of HSE06's barrier", "all_give_the_reaction_energy_one_sign": true}, "paths": {"HSE06": {"distance_along_it_angstrom": [0.0, 0.48, 1.09, 1.69, 2.33, 2.91, 3.57], "uncorrected_energy_eV": [0.0, 0.06, 0.58, 1.54, 1.03, 0.88, 0.85], "lengths_angstrom": {"Si2–Hf143": [3.47, 3.46, 3.32, 3.21, 3.07, 2.97, 2.92], "Si2–H238": [1.53, 1.53, 1.55, 1.82, 2.26, 2.53, 2.62], "Hf143–H238": [2.36, 2.33, 2.23, 2.17, 2.46, 2.72, 2.76], "O155–H238": [2.67, 2.46, 1.96, 1.28, 0.97, 0.96, 0.96]}}, "r²SCAN": {"distance_along_it_angstrom": [0.0, 0.56, 1.09, 1.68, 2.34, 2.95, 3.54], "uncorrected_energy_eV": [0.0, 0.1, 0.6, 1.52, 1.09, 0.95, 0.93], "lengths_angstrom": {"Si2–Hf143": [3.44, 3.41, 3.3, 3.18, 3.06, 2.95, 2.91], "Si2–H238": [1.54, 1.53, 1.55, 1.83, 2.28, 2.56, 2.63], "Hf143–H238": [2.33, 2.29, 2.22, 2.17, 2.49, 2.75, 2.78], "O155–H238": [2.65, 2.38, 1.94, 1.27, 0.98, 0.97, 0.97]}}}, "hydrogen's_vibrations_in_r²SCAN": {"moving_atoms_with_all_others_held": ["H238"], "harmonic_modes_per_cm": {"start": [668, 872, 1894], "top": ["1251i", 1094, 1360], "end": [679, 685, 3617]}, "zero_point_energy_to_add_eV": {"barrier": {"H": -0.061, "D": -0.043}, "reverse_barrier": {"H": -0.157, "D": -0.111}, "reaction_energy": {"H": 0.096, "D": 0.068}}}, "rates": {"about": "Estimates as (kT/h) exp(−barrier/kT), with any zero-point term above, and with no entropy or tunnelling. They are for atoms that already lie as at that end, so the supply of a reactant isn't in them. A barrier under 0.15 eV has none, nor has a path with no top between its ends, or an end that is held or that lies over a dip. The isotope ratio is from the harmonic partition functions of the modes above. An error of 0.1 eV is a factor of 18 at 125 °C, and of 6 at 400 °C.", "forward at 125 °C": {"log10_per_second": {"HSE06": -5.5, "HISS": -7.8, "r²SCAN": -5.2}, "spread_in_decades": 2.6, "rate_over_that_with_D_for_every_moving_H": 1.9}, "forward at 400 °C": {"log10_per_second": {"HSE06": 2.2, "HISS": 0.9, "r²SCAN": 2.4}, "spread_in_decades": 1.5, "rate_over_that_with_D_for_every_moving_H": 1.6}, "reverse at 125 °C": {"log10_per_second": {"HSE06": 5.4, "HISS": 3.9, "r²SCAN": 6.8}, "spread_in_decades": 2.9, "rate_over_that_with_D_for_every_moving_H": 4.4}, "reverse at 400 °C": {"log10_per_second": {"HSE06": 8.7, "HISS": 7.8, "r²SCAN": 9.5}, "spread_in_decades": 1.7, "rate_over_that_with_D_for_every_moving_H": 2.6}}, "electrons_in_HSE06": {"gap of Si, eV": 1.13, "start": {"iao_charges": {"H238": -0.17, "Si2": 0.69, "Hf143": 1.57, "O155": -0.78}}, "top": {"iao_charges": {"H238": 0.16, "Si2": 0.36, "Hf143": 1.51, "O155": -0.77}}, "end": {"iao_charges": {"H238": 0.4, "Si2": 0.2, "Hf143": 1.49, "O155": -0.77}}}, "ends_in_HSE06": {"start": [{"atom": "H238", "bonds_angstrom": {"Si2": 1.534, "Hf143": 2.357}, "bond_angles_degrees": [124.8]}, {"atom": "Si2", "bonds_angstrom": {"H238": 1.534, "O118": 1.635, "Si10": 2.339, "Si9": 2.36}, "bond_angles_degrees": [101.3, 106.8, 107.2, 107.7, 116.0, 116.5]}, {"atom": "Hf143", "bonds_angstrom": {"O161": 1.983, "O197": 2.016, "O155": 2.06, "O158": 2.124, "O134": 2.217, "H238": 2.357}}, {"atom": "O155", "bonds_angstrom": {"Hf143": 2.06, "Hf212": 2.078, "Hf174": 2.153}, "bond_angles_degrees": [105.9, 110.3, 110.3]}], "end": [{"atom": "H238", "bonds_angstrom": {"O155": 0.963}}, {"atom": "Si2", "bonds_angstrom": {"O118": 1.684, "Si10": 2.364, "Si9": 2.446, "Hf143": 2.925}, "bond_angles_degrees": [82.7, 97.3, 103.9, 104.2, 109.2, 145.5]}, {"atom": "Hf143", "bonds_angstrom": {"O161": 2.027, "O197": 2.05, "O158": 2.146, "O134": 2.15, "O155": 2.256, "Si2": 2.925}}, {"atom": "O155", "bonds_angstrom": {"H238": 0.963, "Hf212": 2.191, "Hf143": 2.256, "Hf174": 2.52}, "bond_angles_degrees": [98.7, 104.0, 104.5, 111.4, 112.4, 122.9]}]}, "near_atoms_in_HSE06_angstrom": {"start": {"H238": [1.13, -0.25, 0.65], "O155": [-0.64, 0.61, -1.15], "Si2": [0.54, 0.1, 2.02], "Hf143": [1.32, 1.26, -1.15], "O118": [-0.57, 1.22, 1.62], "O175": [0.11, -2.11, -1.68], "Hf212": [-0.86, -0.54, -2.87], "O134": [-0.03, 3.02, -1.06], "O161": [1.33, 0.4, -2.94], "Hf174": [-1.98, 2.3, -1.21], "O158": [3.28, 0.53, -0.83], "Si9": [-0.6, -1.64, 3.15], "O119": [-2.02, -2.98, 0.27], "O187": [-2.42, 1.02, -2.79], "O167": [-2.4, -1.84, -2.38], "O121": [-2.44, 2.76, 0.65], "O123": [2.99, -2.46, 0.4], "Si10": [2.2, 1.19, 3.25], "Hf213": [-1.41, -3.51, -1.55], "O197": [2.39, 2.89, -1.65], "Hf169": [4.31, -1.25, -0.89], "Hf179": [1.07, 4.35, -2.13], "O198": [0.07, 3.37, -3.7], "Hf215": [3.04, 0.65, -4.17], "Hf147": [4.51, 2.51, -1.29]}, "top, those over 0.1 Å from the start": {"H238": [0.0, 0.0, 0.0], "O155": [-0.62, 0.48, -1.02], "Si2": [0.47, 0.12, 1.76], "O118": [-0.7, 1.29, 1.7], "O187": [-2.33, 1.01, -2.73], "O121": [-2.47, 2.88, 0.66], "Si10": [2.13, 1.16, 3.14]}, "end, those over 0.1 Å from the start": {"H238": [-0.96, -0.3, -0.25], "O155": [-0.85, 0.34, -0.96], "Si2": [0.7, 0.18, 1.71], "Hf143": [1.25, 1.17, -0.98], "O134": [-0.18, 2.77, -1.18], "O161": [1.17, 0.35, -2.84], "Hf174": [-2.31, 2.38, -1.21], "O158": [3.3, 0.54, -0.95], "Si9": [-0.45, -1.52, 3.04], "O121": [-2.44, 2.86, 0.69], "O197": [2.31, 2.86, -1.48], "Hf179": [0.94, 4.21, -2.11], "Hf215": [2.97, 0.64, -4.07]}}, "other_routes_in_r²SCAN": ["Its top lies 0.07 eV over the given one's."], "run_times": ["r²SCAN relaxation in our DFT code (237 atoms): 120 s on 16 vCPUs (AMD EPYC).", "r²SCAN single point with a search for lower states in our DFT code, 4 runs (237 atoms): 243 to 755 s each on 16 vCPUs (AMD EPYC, Intel Xeon, Intel Xeon 6975P-C).", "sketches of the reaction's routes from a model of springs: 4 s on 2 vCPUs (AMD EPYC).", "searches for saddles and their ends with a learned potential, and not DFT (237 atoms): 22 s on one shared H100.", "r²SCAN single point in our DFT code, 4 runs (237 atoms): 54 to 170 s each on 16 vCPUs (AMD EPYC, Intel Xeon).", "r²SCAN relaxation of a reaction's end in our DFT code, 8 runs (237 atoms): 130 to 349 s each on 16 vCPUs (AMD EPYC, Intel Xeon).", "r²SCAN elastic band in our DFT code, 2 runs (237 atoms): 799 to 944 s each on 16 vCPUs (AMD EPYC).", "HSE06 relaxation in our DFT code (237 atoms): 712 s on 16 vCPUs (AMD EPYC).", "HSE06 single point with a search for lower states in our DFT code, 4 runs (237 atoms): 1,194 to 4,274 s each on 32 vCPUs (AMD EPYC, Intel Xeon).", "HSE06 relaxation of a reaction's end in our DFT code, 2 runs (237 atoms): 630 to 2,113 s each on 16 vCPUs (Intel Xeon).", "HSE06 elastic band in our DFT code (237 atoms): 4,485 s on 32 vCPUs (Intel Xeon).", "HISS single point with a search for lower states in our DFT code, 4 runs (237 atoms): 1,365 to 6,183 s each on 32 vCPUs (AMD EPYC, Intel Xeon).", "r²SCAN displacements of hydrogen in our DFT code, 3 runs (237 atoms): 234 to 671 s each on 16 vCPUs (AMD EPYC, Intel Xeon)."]}